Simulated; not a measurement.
{"formula": "Zn3O(SO4)2", "space_group": "P2_1/m", "property": "point defect", "of": {"defect": "Mg on Zn's site", "site": ["Zn", "2e", 0.1662, 0.25, 0.7778]}, "method": {"name": "r²SCAN supercell at one k-point, searched from several starting structures in PBEsol, corrected for its size, and set against HSE06's band edges", "program": "VASP 6.6.1, with our DFT code for the band edges and the permittivity, and pydefect 0.10.1 for the correction"}, "notes": ["O₂ is taken as no richer than at 1000 K and 1 bar, and all else is at 0 K.", "An electron that might trap itself beside it wasn't sought. Only the nearest neighbours are listed, so longer bonds may be left out. HSE06 often makes so wide a gap too narrow, by a few tenths of an eV or, in the widest, by over 2 eV, so levels may lie further from one edge or both than is given, and one just inside the true gap may be missed. The edges' error also passes into the formation energies of charged states, and of those with a shallow or localised carrier.", "The remaining notes are on the crystal's structure and ground state.", "The gap in r²SCAN is typically 20 to 30% too narrow, by our tests."], "caution": "Some of these results are doubtful; see the notes after them.", "structure": {"cell": {"a": 7.397, "b": 6.651, "c": 7.934, "beta": 117.83}, "sites": [["Zn", "2a", 0, 0, 0], ["Zn", "2e", 0.1662, 0.25, 0.7778], ["Zn", "2e", 0.3743, 0.25, 0.2572], ["S", "2e", 0.5556, 0.25, 0.7143], ["S", "2e", 0.8489, 0.25, 0.3], ["O", "2e", 0.1301, 0.25, 0.008], ["O", "2e", 0.3983, 0.25, 0.5135], ["O", "2e", 0.4529, 0.25, 0.8351], ["O", "2e", 0.6333, 0.25, 0.2556], ["O", "2e", 0.9775, 0.25, 0.506], ["O", "4f", 0.1085, 0.5698, 0.7869], ["O", "4f", 0.3108, 0.5703, 0.2422]], "relaxed_in": "r²SCAN", "starting_structure": "a measured one from the Crystallography Open Database"}, "values": {"host_band_gap_eV": 5.62, "stable_charges": [0], "transition_levels": [], "formation_energy_with_fermi_level_at_valence_band_top_eV": {"0": 0.08}, "formation_energy_with_fermi_level_in_mid_gap_eV": 0.08, "growth_for_these_energies": {"favours_the_defect": "most", "chemical_potentials_from_elements_at_0_K_eV": {"Mg": -5.5, "Zn": -2.17}, "in_equilibrium_with": ["the phases into which the crystal would decompose, in its place", "solid ZnSO₄ (structure by analogy)", "solid MgSO₄ from the Materials Project"]}}, "ground_state": {"method": "r²SCAN", "program": "our DFT code", "energy_above_hull_meV_per_atom": 6, "magnetic_order": "none"}, "notes_on_the_results": {"notes": ["Charges from +2 to −2 were calculated, in a supercell of 84 atoms whose images lie 9.9 Å apart. There, at one mean-value k-point, away from Γ, VASP relaxed 17 defect structures with PBEsol, and then, with r²SCAN, the best at each charge that the defect held. A relaxation stops, often at its first step in the second functional, once it is predicted to gain under 4 meV more in the first or 8 meV in the second, and that gain is counted. One that runs out of steps may have up to 50 meV left. The size correction (after Kumagai and Oba) uses a static permittivity of 7.2 to 14.0 by axis. Of three sites it is on the one that is lowest at a charge of 0, by 0.00 and 0.12 eV in PBEsol. Its other charges were started only there, and on another site its levels may differ.", "Aligned by the mean electrostatic potential, HSE06's valence-band top lies 0.96 eV below r²SCAN's, and its conduction-band bottom 0.51 eV above r²SCAN's, whose gap is 4.15 eV with the supercell's settings. Unless it is said below, a deep level stays put while those edges move, so its depth changes by that edge's shift.", "At a charge of 0, it has 5 O at 1.95 to 2.14 Å, where Zn had 5 O at 1.95 to 2.18 Å. At a charge of +1 the defect has the localised hole. It is shared by two O, which close from 2.41 to 2.24 Å and hold 56% and 32% of its orbital.", "These energies put the crystal 6 meV per atom above its competing phases of other formulas, which is within the functional's error, so it is taken as level with them, which narrows the chemical potentials' range or fixes them.", "The following capture's numbers are only for information, and aren't settled, since the energy of one of its two charges isn't. At a charge of +1 the defect can capture an electron from the conduction-band bottom, which frees 5.01 eV. The atoms then move, by 4.9 amu^½ Å in mass-weighted distance, and give 1.63 eV to phonons, so the emission peaks at 3.39 eV. Of that relaxation, 0.44 eV is the correction for the cell's size, mostly for the ions' polarisation beyond it. The motion and its forces are only those within the cell. By the forces that set off that motion, the phonons' mean energy is 75 meV, and so the Huang–Rhys factor is 22. That makes the band 0.82 eV wide at half its height in the cold, and 0.87 eV at 300 K. The two states' parabolas cross 1.8 eV up, which is the classical barrier to capture without light. Any error in HSE06's gap passes into these energies.", "A hole traps itself beside it by 0.60 eV, and in the perfect crystal by 0.58 eV, so the defect hardly binds it, and the energy and levels at a charge of +1 aren't counted.", "These numbers aren't settled, and are only for information. With the Fermi level at the valence-band top, the formation energy came out at −0.53 eV at a charge of +1. A localised carrier's energy is from an orbital of the distorted cell without it, and moves with its band edge from r²SCAN to HSE06. Counted from the valence-band top, the runs put the level (+1/0) at 0.60 eV."], "on_the_method": {"known_error": "This sort of defect wasn't checked systematically, but donors' levels deeper than 0.1 eV were 0.4 eV from measured ones on average, and anion vacancies' 0.6 eV; formation energies were 0.5 eV off for Schottky and Frenkel pairs, nearly all in halides, and a like calculation of neutral oxygen vacancies was 0.8 eV off."}}, "run_times": {"this_property": ["Our DFT code, r²SCAN single point (28 atoms, 36 k-points): 11 s on 4 vCPUs (AMD EPYC).", "Our DFT code, HSE06 single point (28 atoms, 20 k-points): 59 s on 16 vCPUs (AMD EPYC).", "Our DFT code, r²SCAN single point with band energies (28 atoms, 64 k-points, bands at 4 k-points): 9 s on 16 vCPUs (AMD EPYC).", "Our DFT code, r²SCAN DFPT Γ-point phonons, permittivity and Born charges with their ground state (28 atoms, 36 k-points, further k-points of its own for the field's response): 91 s on 16 vCPUs (AMD EPYC).", "pydefect, finite-size charge corrections, 18 runs: 2 to 7 s each on 4 vCPUs (AMD EPYC), summing to 52 s.", "Its runs, timed or not, include those on the perfect crystal, and any on an element, but not those behind its hull of competing phases."]}}